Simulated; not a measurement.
{"material": "amorphous Ge₇₄Bi₂₀Al₆ oxide", "nominal_atomic_percent": {"Al": 2.09, "Bi": 6.97, "Ge": 25.78, "O": 65.16}, "how_its_cells_were_made": "The learned potential PET-MAD-S 1.6 cooled 6 melts of about 100 atoms (starting temperature 3300 to 3700 K) at 72 to 82 K/ps, with its pressure corrected to DFT's, to 45% of their starting temperature, and then to 300 K in a few ps. VASP, in r²SCAN+rVV10 without spin, then relaxed each glass's atoms and volume at 0 K. Springs kept the hot anions from pairing. So fast a quench leaves more disorder than a real glass has, and the composition may really crystallise or unmix.", "cell": "Number 5 of 6. One cell's values scatter about the glass's.", "atoms_in_the_cell": {"Al": 3, "Bi": 7, "Ge": 25, "O": 65}, "structure": {"method": "A learned potential's quench, last relaxed in r²SCAN+rVV10 by our DFT code.", "cubic_cell_side_angstrom": 11.458, "positions_angstrom": {"Al": [[1.9, 6.97, 8.49], [1.8, 4.01, 6.92], [4.36, 2.29, 8.06]], "Bi": [[9.54, 1.46, 2.09], [11.07, 2.58, 5.52], [11.16, 8.94, 10.36], [5.47, 8.4, 3.9], [3.69, 7.69, 10.98], [3.82, 4.68, 1.92], [1.65, 7.38, 2.79]], "Ge": [[7.7, 8.19, 9.17], [10.37, 9.4, 1.98], [9.52, 8.54, 6.66], [6.55, 6.93, 1.12], [5.36, 11.33, 1.22], [5.34, 11.14, 6.58], [8.99, 5.24, 8.34], [3.87, 5.59, 5.07], [11.46, 10.41, 4.71], [2.34, 0.68, 6.0], [7.13, 3.27, 7.03], [2.82, 4.4, 9.8], [6.33, 3.67, 4.19], [11.27, 5.97, 6.41], [5.54, 10.25, 9.59], [0.58, 0.99, 10.75], [7.74, 9.84, 0.28], [11.33, 3.65, 9.39], [7.46, 1.04, 5.03], [2.94, 10.51, 3.31], [8.42, 4.75, 2.12], [3.11, 9.56, 7.49], [9.55, 7.01, 4.13], [1.32, 1.72, 2.27], [3.9, 1.92, 11.0]], "O": [[0.13, 1.28, 0.98], [4.12, 1.03, 6.81], [2.92, 3.35, 8.39], [9.59, 8.02, 2.69], [3.8, 9.8, 9.08], [3.22, 6.08, 9.44], [1.18, 4.32, 10.37], [1.41, 9.55, 4.14], [0.27, 8.81, 1.04], [1.89, 2.4, 5.97], [8.07, 3.77, 8.39], [3.38, 8.7, 3.01], [3.29, 0.13, 4.65], [5.35, 6.39, 11.44], [10.87, 2.09, 10.06], [6.08, 11.12, 8.12], [8.03, 5.99, 0.96], [2.37, 3.06, 2.04], [4.81, 7.01, 5.3], [6.78, 8.67, 1.28], [7.73, 1.67, 6.65], [0.47, 10.86, 10.16], [2.39, 8.04, 7.24], [4.41, 9.68, 6.27], [1.46, 7.89, 9.91], [4.75, 1.53, 1.0], [2.69, 6.48, 1.07], [9.72, 5.15, 6.73], [9.42, 10.25, 0.78], [11.17, 6.93, 4.83], [4.76, 10.44, 11.27], [10.73, 7.5, 7.39], [7.1, 11.24, 1.4], [2.79, 5.77, 3.65], [4.66, 10.72, 2.68], [3.87, 3.74, 11.04], [8.56, 7.76, 5.37], [0.32, 3.19, 7.78], [7.89, 6.54, 8.59], [6.58, 11.0, 5.33], [3.19, 4.99, 6.47], [1.03, 5.66, 7.73], [4.74, 1.51, 9.56], [1.98, 10.88, 7.19], [11.39, 2.14, 3.31], [10.57, 10.65, 3.18], [9.47, 3.53, 1.58], [6.89, 4.01, 2.58], [8.51, 9.17, 7.92], [10.3, 9.91, 5.89], [0.6, 4.55, 5.55], [6.17, 1.93, 4.24], [4.69, 4.25, 4.19], [7.2, 10.63, 10.27], [7.32, 4.22, 5.52], [9.07, 5.44, 3.62], [5.76, 6.67, 2.69], [10.17, 4.96, 9.6], [8.47, 8.37, 10.73], [0.57, 0.47, 5.31], [8.96, 1.25, 4.22], [2.0, 0.09, 2.23], [5.49, 3.38, 7.41], [2.24, 1.5, 10.75], [5.98, 8.48, 9.32]]}}, "density": {"method": "The volume that VASP's r²SCAN+rVV10 gave after the learned potential's quench.", "known_error": "It was 4% from the measured density (root mean square) in 45 oxide glasses and dense films.", "g_per_cm3": 4.86}, "thermal_conductivity": {"method": "Calculated by the harmonic theory of Allen and Feldman, in r²SCAN+rVV10 without spin, by our plane-wave PAW DFT code. That relaxed the cell's atoms again at its volume, to 0.003 eV/Å, and found its force constants by perturbation theory, at 500 eV and Γ. They were interpolated to 4×4×4 wavevectors, with the long-ranged forces of the Born charges. A mode's diffusivity sums its couplings to the others by the heat flux, and we gave that sum's delta function a Gaussian's standard deviation of 1.1 meV, which is four spacings of the lower half of the modes. The modes have Bose–Einstein statistics, and the structure is frozen at every temperature. Anharmonicity, the long free paths of sound waves, any electrons' heat and a film's interfaces are left out.", "known_error": "It usually reads low, and it failed its check on films. For about 55 bulk oxide glasses at room temperature, it gave a median 0.8 of the measured value, and 0.65 to 1.1 for eight in ten. About a quarter of those were measured as diffusivities, which we multiplied by our own heat capacities. For 19 oxide and nitride films the median was 0.8 too, but that range was 0.5 to 1.6, and it predicted the changes between one laboratory's films no better than assuming none. In–Zn and In–Ga–Zn oxides read 0.45 to 0.75, and no oxide of Hf or Zr could be checked. Other temperatures are nearly unchecked, and the cold values can be much lower still, as Si₃N₄'s was at 100 K.", "at_300_k_w_per_m_k": 0.488, "along_x_y_and_z_at_300_k_w_per_m_k": [0.454, 0.528, 0.483], "by_temperature_w_per_m_k": {"100 K": 0.287, "150 K": 0.368, "200 K": 0.422, "250 K": 0.46, "300 K": 0.488, "400 K": 0.526, "500 K": 0.548, "600 K": 0.562}}, "dielectric_response": {"method": "Perturbation theory in r²SCAN+rVV10 by our DFT code, on a shifted 2×2×2 mesh, with the ions' part from the harmonic modes at Γ. One soft mode can dominate that part in a cell.", "known_error": "These weren't themselves checked against measurements. In 356 oxide cells both constants were a median 2% above those of a method in VASP, whose static constant erred by about 25% against measured oxides. That one was 1.6 to 1.8 times too high for five of nine films with much La or Zr, and only 0.4 to 0.6 of the four highest measured constants, those of Nb₂O₅, SrTa₂O₆, LaLuO₃ and a bismuth borate.", "electronic_dielectric_constant": 3.21, "static_dielectric_constant": 9.79, "mean_born_charges_e": {"Al": 2.91, "Bi": 3.86, "Ge": 3.4, "O": -1.86}}, "run_times": ["r²SCAN+rVV10 relaxation, perturbation theory with a field and Allen–Feldman sums in our DFT code (100 atoms): 699 s on 16 vCPUs (AMD EPYC)."]}